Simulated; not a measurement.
{"formula": "Tb2Pd2Pb", "space_group": "P4/mbm", "property": "pair of antisites", "of": {"defect": "Pb and Pd on each other's sites", "charge": 0}, "method": {"name": "r²SCAN supercell, relaxed in a fixed cell", "program": "our DFT code", "known_error": "It wasn't checked against measurement; in our tests larger cells changed it by up to 0.52 eV, and may change it by more where the two atoms aren't neighbours or leave their sites."}, "notes": ["Two nearby atoms of unlike elements, from among Pb, Pd and Tb, were exchanged in a supercell of 60 atoms that repeats every 11.1 Å, and all atoms were relaxed in the fixed cell.", "The values leave out spin–orbit coupling.", "The remaining notes are on the crystal's structure and ground state.", "Tb is calculated as trivalent, with its 4f electrons held in the core, so their moment and levels are left out. Its PAW file is pslibrary's, regenerated with an added f projector that was set by agreement with VASP.", "The ground state's values with spin–orbit coupling are our DFT code's without it, plus the changes that VASP finds in r²SCAN, since our DFT code can't add it with our PAW files that hold 4f electrons in the core."], "structure": {"cell": {"a": 7.827, "c": 3.659}, "sites": [["Tb", "4g", 0.1731, 0.6731, 0], ["Pd", "4h", 0.3751, 0.8751, 0.5], ["Pb", "2b", 0, 0, 0.5]], "relaxed_in": "r²SCAN", "starting_structure": "a measured one from the Crystallography Open Database"}, "values": {"energy_to_exchange_two_nearby_atoms_eV": 1.34}, "ground_state": {"method": "r²SCAN", "program": "our DFT code", "energy_above_hull_meV_per_atom": 0, "magnetic_order_without_4f_moments": "none"}, "notes_on_the_results": {"notes": ["The cheapest pair that stays exchanged is Pb–Pd (3.09 Å), whose exchange takes 1.34 eV.", "The mean distance to the atoms that were nearest to each site goes from 3.31 to 3.28 Å with Pd on Pb's site (8 Tb, 1 Pb and 3 Pd, which end at 2.93 to 3.59 Å) and from 2.96 to 3.09 Å with Pb on Pd's site (6 Tb, 2 Pd and 1 Pb, which end at 2.81 to 3.34 Å). Those atoms are each site's nearest before the swap, and needn't be so afterwards.", "The final run's finer k-points raised the swap's energy by 0.13 eV, which is included. A learned potential (PET-OMat) gave DFT its first guesses, and found no other low minimum by pushing the atoms around this pair, leaving aside any in which it goes back. Also relaxed: Pb–Tb (3.42 Å), 0.66 eV higher. That comparison is only on the relaxation's coarser k-points. Pd–Tb (2.99 Å) doesn't count, since on relaxing one of the two atoms goes back to its own site. A further pair was relaxed only with that potential, which puts Pd–Tb (2.89 Å) higher, though it can misrank them."]}, "run_times": {"this_property": ["The learned potential PET-OMat, relaxations of a supercell with an antisite pair (60 atoms, 4 defect positions): 32 s on 16 vCPUs (AMD EPYC).", "Our DFT code, r²SCAN relaxation in a fixed cell, 4 runs (60 atoms, 16 k-points): from 54 s (4 steps) to 4.5 min (16 steps) on 16 vCPUs, summing to 10 min.", "Our DFT code, r²SCAN single point, 8 runs: from 13 s (10 atoms, 882 k-points) to 7.2 min (60 atoms, 147 k-points) on 16 vCPUs (AMD EPYC), summing to 21 min.", "Our DFT code, r²SCAN single point (10 atoms, 96 k-points): 10 s on 4 vCPUs (AMD EPYC).", "Together these used 8.5 vCPU-hours.", "Its runs, timed or not, include those on the perfect crystal."]}}